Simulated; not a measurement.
{"formula": "CuCrHfS4", "space_group": "P2_1/m", "property": "electric field gradients and quadrupole couplings", "method": {"name": "r²SCAN", "program": "dft", "known_error": "In our tests on 74 crystals, none a known magnet or with a U, 83 quadrupole couplings lay typically 10% from the measured ones, but small ones can be far off, and in four salts with nearly degenerate d orbitals Fe's Mössbauer splittings were mostly 1.6 to 3 times too large."}, "notes": ["The gradients are for atoms at rest. Vzz is the tensor's principal value of largest size. A coupling is the size of eQVzz/h, for the isotope's tabulated quadrupole moment Q (Stone, IAEA, INDC(NDS)-0833, 2021). A site's number counts its element's sites in the structure's order.", "Spin–orbit coupling is left out, which can move the gradients at and beside Hf. In our tests it moved some heavy elements' by next to nothing, and Bi's in Bi₂Se₃ by over half.", "The gradients are those of the magnetic state, whose order, uneven filling of the orbitals or slight distortion can give a site a gradient or an asymmetry that the structure's symmetry forbids. Where it makes a site's atoms differ, the largest is given. An NQR line leaves out the hyperfine field of that order, which would split it.", "The remaining notes are on the crystal's structure and ground state.", "Without a U, r²SCAN can turn an insulating sulfide or selenide with moments into a metal, as r²SCAN did GaV₄S₈ in our tests, though most such metals had no gap in HSE06 either.", "r²SCAN can give a metal moments that are too large, or that the real one lacks, and can choose the wrong order."], "caution": "Some of these results are doubtful; see the notes after them.", "structure": {"cell": {"a": 6.186, "b": 3.563, "c": 12.54, "beta": 100.67}, "sites": [["Cu", "2e", 0.185, 0.25, 0.3004], ["Cr", "2e", 0.2421, 0.25, 0.5132], ["Hf", "2e", 0.7449, 0.25, 0.001], ["S", "2e", 0.1285, 0.25, 0.1199], ["S", "2e", 0.3718, 0.25, 0.8796], ["S", "2e", 0.6262, 0.25, 0.6053], ["S", "2e", 0.8863, 0.25, 0.3895]], "relaxed_in": "r²SCAN", "starting_structure": "a calculated one from the Alexandria database"}, "values": {"sites": {"Cu": {"Vzz_1e21_V_per_m2": -0.45, "asymmetry": 0.73, "Vzz_axis": "at 16° to its shortest bond (to S)", "isotope": "63Cu", "quadrupole_coupling_size_MHz": 2.38, "highest_NQR_line_MHz": 1.29}, "Cr": {"Vzz_1e21_V_per_m2": -0.75, "asymmetry": 0.05, "isotope": "53Cr", "quadrupole_coupling_size_MHz": 2.72, "highest_NQR_line_MHz": 1.36}, "Hf": {"Vzz_1e21_V_per_m2": -5.71, "asymmetry": 0.07, "isotope": "177Hf", "quadrupole_coupling_size_MHz": 465, "highest_NQR_line_MHz": 99.6}, "S1": {"Vzz_1e21_V_per_m2": 2.63, "asymmetry": 0.11, "isotope": "33S", "quadrupole_coupling_size_MHz": 4.42, "highest_NQR_line_MHz": 2.21}, "S2": {"Vzz_1e21_V_per_m2": -0.38, "asymmetry": 0.68, "isotope": "33S", "quadrupole_coupling_size_MHz": 0.643, "highest_NQR_line_MHz": 0.345}, "S3": {"Vzz_1e21_V_per_m2": 2.98, "asymmetry": 0.85, "isotope": "33S", "quadrupole_coupling_size_MHz": 5.0, "highest_NQR_line_MHz": 2.78}, "S4": {"Vzz_1e21_V_per_m2": 2.86, "asymmetry": 0.76, "isotope": "33S", "quadrupole_coupling_size_MHz": 4.8, "highest_NQR_line_MHz": 2.62}}}, "ground_state": {"method": "r²SCAN", "program": "dft", "energy_above_hull_meV_per_atom": 90, "magnetic_order": "ferromagnetic", "kind_of_order_is_decided_in_this_method": false}, "notes_on_the_results": {"notes": ["By Löwdin's projections, Cu's d orbitals hold 9.74 electrons, and dxy + dx²−y² − (dxz + dyz)/2 − dz² is +0.05, with z along the axis of Vzz. These counts move charge from anions to cations, so they compare only between sites with like neighbours, and to about 0.03 electron. A positive imbalance makes Vzz more positive, but uneven p orbitals, which aren't counted, often outweigh it.", "At Cr, Hf, S1, S2, S3 and S4, a coarser mesh of k-points may change the gradient by up to a quarter, or by 0.04 × 10²¹ V/m² where it is small.", "Where the asymmetry is near 1, Vzz's sign and axis say little.", "The remaining notes are on the crystal's structure and ground state.", "The crystal lies 90 meV per atom above another structure of this formula, one from the Materials Project in space group Imma.", "The magnetic order is undecided, since the lowest states are too close to rank with confidence."]}, "run_times": {"this_property": ["r²SCAN single point with electric field gradients, 2 runs (14 atoms, spin-polarised): 77 s (336 k-points) and 78 s (704 k-points) on 16 vCPUs.", "r²SCAN single point (14 atoms, 352 k-points, spin-polarised): 2.4 min on 16 vCPUs (Intel Xeon).", "Together these used 80 vCPU-minutes."]}}